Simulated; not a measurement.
{"material": "amorphous Ta₅₈La₄₂ oxide", "nominal_atomic_percent": {"La": 13.64, "O": 67.53, "Ta": 18.83}, "how_its_cells_were_made": "The learned potential PET-MAD-S 1.6 cooled 6 melts of about 98 atoms (starting temperature 4300 to 4500 K) at 95 to 99 K/ps, with its pressure corrected to DFT's, to 45% of their starting temperature, and then to 300 K in a few ps. VASP, in r²SCAN+rVV10 without spin, then relaxed each glass's atoms and volume at 0 K. Springs kept the hot anions from pairing. So fast a quench leaves more disorder than a real glass has, and the composition may really crystallise or unmix.", "cell": "Number 1 of 6. One cell's values scatter about the glass's.", "atoms_in_the_cell": {"La": 13, "O": 67, "Ta": 19}, "structure": {"method": "A learned potential's quench, last relaxed in r²SCAN+rVV10 by our DFT code.", "cubic_cell_side_angstrom": 11.223, "positions_angstrom": {"La": [[7.97, 7.66, 8.03], [4.02, 8.2, 7.53], [0.06, 6.68, 2.15], [7.56, 6.48, 0.55], [6.16, 5.31, 5.58], [0.38, 2.13, 4.64], [3.67, 0.54, 5.62], [3.21, 0.5, 9.92], [8.6, 0.04, 2.0], [9.86, 0.77, 9.75], [6.56, 2.35, 11.12], [8.18, 11.0, 6.26], [4.08, 5.78, 2.41]], "O": [[10.56, 10.67, 5.87], [9.47, 1.53, 7.35], [7.37, 3.18, 5.09], [1.22, 4.78, 11.08], [8.24, 4.98, 6.92], [1.74, 7.95, 8.72], [4.52, 9.43, 5.41], [1.68, 2.19, 10.35], [4.81, 3.02, 9.62], [3.82, 8.4, 2.54], [7.73, 3.95, 1.73], [3.75, 1.52, 7.74], [6.13, 7.54, 3.9], [8.64, 7.75, 2.18], [3.72, 7.88, 9.97], [2.02, 1.03, 1.41], [10.89, 8.94, 7.8], [5.18, 9.87, 11.07], [1.84, 5.66, 3.3], [0.24, 11.2, 3.32], [3.31, 5.4, 9.39], [2.02, 3.65, 5.54], [6.28, 4.96, 10.43], [10.19, 3.71, 6.05], [2.52, 1.59, 3.79], [0.68, 0.05, 8.92], [0.33, 3.08, 1.98], [2.56, 6.97, 0.73], [5.75, 0.65, 9.35], [0.37, 6.05, 5.52], [7.51, 8.45, 10.36], [5.72, 6.38, 7.9], [8.92, 6.18, 9.7], [0.76, 8.93, 2.65], [4.47, 1.32, 0.62], [8.33, 10.44, 8.56], [9.89, 5.09, 0.74], [9.11, 2.17, 3.28], [0.15, 7.03, 10.87], [2.38, 6.62, 6.7], [10.09, 4.83, 3.53], [10.76, 10.79, 0.58], [2.77, 10.2, 7.54], [9.38, 2.2, 0.51], [0.54, 5.83, 8.66], [5.96, 4.67, 3.25], [1.08, 8.81, 5.73], [9.17, 9.96, 3.93], [5.32, 3.86, 7.32], [7.85, 8.72, 5.88], [5.02, 2.33, 3.74], [1.41, 0.75, 6.18], [7.43, 2.7, 8.6], [10.16, 7.76, 4.29], [5.36, 7.19, 0.91], [6.8, 1.47, 2.13], [6.87, 9.83, 3.29], [9.9, 6.76, 6.94], [3.33, 3.48, 1.6], [10.04, 3.66, 9.18], [4.35, 10.96, 3.11], [8.15, 6.29, 4.66], [6.05, 0.97, 6.43], [5.98, 9.29, 8.27], [7.8, 0.13, 10.99], [4.02, 5.82, 4.8], [2.43, 9.79, 0.5]], "Ta": [[3.88, 1.47, 2.44], [1.72, 3.14, 0.68], [2.02, 6.68, 10.11], [4.04, 8.51, 0.49], [9.73, 5.47, 5.39], [8.99, 3.33, 7.65], [0.52, 7.32, 7.22], [9.59, 3.43, 1.92], [5.1, 9.19, 3.68], [6.83, 3.0, 3.35], [5.54, 1.98, 7.93], [5.07, 4.86, 9.02], [8.07, 8.19, 3.96], [1.04, 10.6, 1.59], [11.03, 9.49, 4.38], [0.9, 10.48, 7.27], [2.21, 5.41, 5.17], [10.51, 5.41, 10.12], [6.78, 10.1, 9.8]]}}, "density": {"method": "The volume that VASP's r²SCAN+rVV10 gave after the learned potential's quench.", "known_error": "It was 4% from the measured density (root mean square) in 45 oxide glasses and dense films.", "g_per_cm3": 7.42}, "thermal_conductivity": {"method": "Calculated by the harmonic theory of Allen and Feldman, in r²SCAN+rVV10 without spin, by our plane-wave PAW DFT code. That relaxed the cell's atoms again at its volume, to 0.003 eV/Å, and found its force constants by perturbation theory, at 500 eV and Γ. They were interpolated to 4×4×4 wavevectors, with the long-ranged forces of the Born charges. A mode's diffusivity sums its couplings to the others by the heat flux, and we gave that sum's delta function a Gaussian's standard deviation of 1 meV, which is four spacings of the lower half of the modes. The modes have Bose–Einstein statistics, and the structure is frozen at every temperature. Anharmonicity, the long free paths of sound waves, any electrons' heat and a film's interfaces are left out.", "known_error": "It usually reads low, and it failed its check on films. For about 55 bulk oxide glasses at room temperature, it gave a median 0.8 of the measured value, and 0.65 to 1.1 for eight in ten. About a quarter of those were measured as diffusivities, which we multiplied by our own heat capacities. For 19 oxide and nitride films the median was 0.8 too, but that range was 0.5 to 1.6, and it predicted the changes between one laboratory's films no better than assuming none. In–Zn and In–Ga–Zn oxides read 0.45 to 0.75, and no oxide of Hf or Zr could be checked. Other temperatures are nearly unchecked, and the cold values can be much lower still, as Si₃N₄'s was at 100 K.", "at_300_k_w_per_m_k": 0.704, "along_x_y_and_z_at_300_k_w_per_m_k": [0.737, 0.685, 0.69], "by_temperature_w_per_m_k": {"100 K": 0.379, "150 K": 0.502, "200 K": 0.592, "250 K": 0.657, "300 K": 0.704, "400 K": 0.764, "500 K": 0.798, "600 K": 0.818}}, "dielectric_response": {"method": "Perturbation theory in r²SCAN+rVV10 by our DFT code, on a shifted 2×2×2 mesh, with the ions' part from the harmonic modes at Γ. One soft mode can dominate that part in a cell.", "known_error": "These weren't themselves checked against measurements. In 356 oxide cells both constants were a median 2% above those of a method in VASP, whose static constant erred by about 25% against measured oxides. That one was 1.6 to 1.8 times too high for five of nine films with much La or Zr, and only 0.4 to 0.6 of the four highest measured constants, those of Nb₂O₅, SrTa₂O₆, LaLuO₃ and a bismuth borate.", "electronic_dielectric_constant": 4.27, "static_dielectric_constant": 22.4, "mean_born_charges_e": {"La": 4.41, "O": -2.48, "Ta": 5.73}}, "run_times": ["r²SCAN+rVV10 relaxation, perturbation theory with a field and Allen–Feldman sums in our DFT code (99 atoms): 696 s on 16 vCPUs (AMD EPYC)."]}